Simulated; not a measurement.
{"material": "amorphous In₀.₉Er₀.₁O₁.₅ on monolayer WS₂", "family": "amorphous insulators on monolayer channels", "design": {"channel": "WS2", "host": "In", "guest": "Er", "share": 0.1, "nitrogen": 0}, "what": "one cell of amorphous In₀.₉Er₀.₁O₁.₅", "formula": "Er5In41O69", "method": "Quenched from the melt with the learned potential PET-MAD, which also gave the vibrations, and relaxed with its cell in r²SCAN (our DFT code). The gap with vibrations is from one snapshot, so its difference from the gap at rest is noisy. A gap is at Γ. It passes over one filled level for every 20 anions, and up to as many empty ones that are spread over fewer than ten atoms. The optical permittivity is from r²SCAN in VASP.", "check_against_measurements": {"summary": "This method failed its check, against 20 barriers for holes by photoemission on MoS₂ and WS₂ of one or more layers. A change of insulator was 1.31 eV off (root mean square), where 0.5 was allowed and predicting no change gives 1.28. The values were 1.0 eV off, and the worst, one each of TiO₂ and ZnO, 2.5 eV. Three changes of channel on silica were 0.95 eV off, against 0.57. Six conduction edges by internal photoemission were from 0.4 eV too low to 1.4 eV too high. These figures are from before hydrogen was tethered to the anions in the melt. The channel's gap, which the barrier for electrons subtracts, is unchecked, as are the density, the permittivity and the bonds.", "properties": {}}, "known_limit": "Where our DFT code holds a lanthanide's 4f shell in the core, it uses pslibrary's PAW files with an added f projector. That projector was set by agreement with VASP, so a repeat in VASP isn't wholly independent.", "caveats": ["The learned potential treated Er as Y. DFT has Er with its 4f shell in the core, so the edges leave out any 4f levels.", "By our own rule, a cell is partly crystallised if its cations' strongest Bragg peak is over half a perfect crystal's. Glassy ones have 0.15 to 0.4 of it, and some lie between.", "The hybrid's gaps of these glasses can miss those of real films by about 2 eV either way. Silica's is 9.9 eV against a measured 8.9 (Afanas'ev and Stesmans, 2000)."], "quench_ps": 14.1, "partly_crystallised": false, "density_g_cm3": 6.934, "optical_permittivity_zz": 4.397, "gap_ev": {"r2scan": 1.389, "hse06": 2.311, "dielectric_dependent_pbe0": 2.832, "dielectric_dependent_pbe0_with_vibrations": 2.678}, "cations": {"Er": {"anions_around": 6.6, "median_bond_angstrom": 2.304}, "In": {"anions_around": 5.415, "median_bond_angstrom": 2.161}}, "largest_force_left_ev_angstrom": 0.041, "structure_from_learned_potential": {"lattice_angstrom": [[11.713, 0.0, 0.0], [0.0, 11.713, 0.0], [0.0, 0.0, 11.713]], "sites_fractional": [["O", 0.4435, 0.3759, 0.1303], ["In", 0.3347, 0.6819, 0.6166], ["In", 0.3367, 0.256, 0.2036], ["O", 0.4886, 0.3026, 0.5811], ["O", 0.8035, 0.2083, 0.5023], ["O", 0.7864, 0.7869, 0.126], ["O", 0.5684, 0.6412, 0.9494], ["In", 0.0799, 0.7941, 0.6777], ["O", 0.5982, 0.0759, 0.7152], ["O", 0.3443, 0.1596, 0.3568], ["O", 0.7988, 0.7138, 0.858], ["O", 0.7583, 0.9197, 0.5619], ["O", 0.8263, 0.8679, 0.3475], ["O", 0.3662, 0.3515, 0.7772], ["O", 0.3247, 0.852, 0.6589], ["In", 0.1465, 0.8791, 0.9574], ["In", 0.8166, 0.6923, 0.2882], ["O", 0.0138, 0.286, 0.4069], ["O", 0.1105, 0.8774, 0.5192], ["In", 0.4566, 0.1904, 0.7207], ["In", 0.0073, 0.2087, 0.5623], ["In", 0.664, 0.9167, 0.4013], ["In", 0.1691, 0.0882, 0.3386], ["In", 0.4428, 0.0285, 0.4064], ["In", 0.5549, 0.4333, 0.2614], ["O", 0.7385, 0.6162, 0.6554], ["In", 0.6237, 0.9725, 0.8779], ["In", 0.4608, 0.4663, 0.6735], ["In", 0.9868, 0.4423, 0.8841], ["O", 0.5482, 0.971, 0.264], ["O", 0.3871, 0.0774, 0.5846], ["O", 0.6052, 0.0788, 0.4714], ["O", 0.6287, 0.4315, 0.4265], ["O", 0.795, 0.963, 0.7997], ["O", 0.4349, 0.1067, 0.115], ["Er", 0.3983, 0.9199, 0.1524], ["O", 0.1637, 0.2, 0.2033], ["O", 0.5442, 0.8711, 0.0146], ["O", 0.1081, 0.9216, 0.7909], ["In", 0.6219, 0.7255, 0.096], ["O", 0.9579, 0.476, 0.7091], ["In", 0.4188, 0.3754, 0.9533], ["O", 0.5038, 0.2163, 0.8975], ["O", 0.7929, 0.0824, 0.2231], ["Er", 0.2189, 0.0077, 0.6482], ["O", 0.5959, 0.4243, 0.8057], ["O", 0.8269, 0.4943, 0.9472], ["O", 0.017, 0.7779, 0.2859], ["In", 0.362, 0.6124, 0.1427], ["In", 0.8757, 0.093, 0.8982], ["In", 0.879, 0.1939, 0.3268], ["Er", 0.3016, 0.271, 0.5096], ["O", 0.0575, 0.5976, 0.9719], ["O", 0.3946, 0.6171, 0.7737], ["O", 0.9829, 0.0429, 0.0271], ["In", 0.0801, 0.6584, 0.1554], ["O", 0.2722, 0.2513, 0.9893], ["In", 0.6281, 0.2564, 0.4624], ["In", 0.7874, 0.4444, 0.1187], ["O", 0.2395, 0.7344, 0.189], ["O", 0.1587, 0.4509, 0.8278], ["In", 0.4893, 0.9338, 0.6507], ["In", 0.47, 0.711, 0.3804], ["O", 0.2811, 0.1269, 0.7833], ["O", 0.4411, 0.9652, 0.8424], ["In", 0.3679, 0.0943, 0.9464], ["Er", 0.9138, 0.9331, 0.1857], ["O", 0.1394, 0.2948, 0.6458], ["O", 0.843, 0.5684, 0.4187], ["O", 0.9054, 0.5892, 0.1635], ["O", 0.6834, 0.313, 0.06], ["O", 0.4941, 0.6104, 0.5534], ["In", 0.6645, 0.5831, 0.4978], ["O", 0.2907, 0.6958, 0.4396], ["In", 0.9828, 0.4535, 0.3437], ["O", 0.2348, 0.0062, 0.0381], ["In", 0.2504, 0.5229, 0.391], ["O", 0.4958, 0.8668, 0.4778], ["O", 0.4734, 0.7464, 0.1968], ["In", 0.7681, 0.8061, 0.7062], ["O", 0.6524, 0.7192, 0.3797], ["O", 0.8072, 0.2121, 0.7826], ["O", 0.0309, 0.2605, 0.9121], ["In", 0.1758, 0.8057, 0.3576], ["O", 0.9498, 0.0533, 0.6161], ["In", 0.6925, 0.5702, 0.8367], ["O", 0.9972, 0.034, 0.3366], ["O", 0.5912, 0.8228, 0.7521], ["In", 0.4575, 0.7687, 0.8728], ["O", 0.0157, 0.8106, 0.0534], ["In", 0.6764, 0.2722, 0.889], ["O", 0.3281, 0.5237, 0.0005], ["O", 0.9223, 0.7641, 0.612], ["O", 0.282, 0.9434, 0.3151], ["O", 0.2875, 0.7654, 0.9447], ["O", 0.1683, 0.1254, 0.5105], ["In", 0.1158, 0.1612, 0.0429], ["In", 0.9348, 0.9234, 0.4835], ["In", 0.1325, 0.4751, 0.6477], ["In", 0.8934, 0.6864, 0.9993], ["O", 0.8715, 0.3547, 0.2436], ["Er", 0.6268, 0.1389, 0.1525], ["O", 0.17, 0.6503, 0.7046], ["O", 0.0654, 0.5348, 0.4922], ["In", 0.2298, 0.6066, 0.8792], ["O", 0.707, 0.0953, 0.9775], ["O", 0.2968, 0.4768, 0.5688], ["O", 0.2888, 0.3588, 0.3532], ["In", 0.7659, 0.086, 0.6427], ["In", 0.91, 0.5872, 0.5834], ["O", 0.6647, 0.5599, 0.1854], ["O", 0.1257, 0.5234, 0.2615], ["In", 0.1972, 0.2786, 0.8198], ["O", 0.5841, 0.2576, 0.2884], ["O", 0.4183, 0.552, 0.3024]]}, "structure_after_r2scan": {"lattice_angstrom": [[11.72, -0.012, 0.2], [-0.012, 11.711, -0.196], [0.2, -0.196, 11.605]], "sites_fractional": [["O", 0.4235, 0.3887, 0.1319], ["In", 0.3374, 0.6806, 0.6162], ["In", 0.3459, 0.252, 0.2168], ["O", 0.4874, 0.3032, 0.5771], ["O", 0.7916, 0.2126, 0.4997], ["O", 0.7871, 0.7961, 0.1254], ["O", 0.5825, 0.6422, 0.9431], ["In", 0.079, 0.795, 0.6731], ["O", 0.5965, 0.0753, 0.7167], ["O", 0.3407, 0.1538, 0.3657], ["O", 0.8207, 0.6967, 0.8447], ["O", 0.7571, 0.9218, 0.5661], ["O", 0.829, 0.875, 0.3465], ["O", 0.364, 0.3507, 0.7741], ["O", 0.321, 0.853, 0.6563], ["In", 0.1497, 0.8865, 0.9518], ["In", 0.8296, 0.6986, 0.2888], ["O", 0.0072, 0.2897, 0.4139], ["O", 0.11, 0.8811, 0.5174], ["In", 0.4596, 0.1939, 0.7215], ["In", 0.0113, 0.2112, 0.5663], ["In", 0.6648, 0.9156, 0.4032], ["In", 0.1701, 0.0839, 0.339], ["In", 0.4394, 0.0222, 0.4076], ["In", 0.5615, 0.4244, 0.2407], ["O", 0.7385, 0.6108, 0.6467], ["In", 0.6201, 0.9774, 0.8822], ["In", 0.4636, 0.4677, 0.6746], ["In", 0.9836, 0.4429, 0.8819], ["O", 0.5466, 0.9654, 0.2596], ["O", 0.3873, 0.0763, 0.5881], ["O", 0.6022, 0.0774, 0.4652], ["O", 0.6467, 0.4224, 0.4009], ["O", 0.7931, 0.9548, 0.8155], ["O", 0.4328, 0.1004, 0.1167], ["Er", 0.3998, 0.9132, 0.1503], ["O", 0.1686, 0.2005, 0.2102], ["O", 0.545, 0.868, 0.0171], ["O", 0.1032, 0.9269, 0.788], ["In", 0.6244, 0.7236, 0.0987], ["O", 0.9574, 0.4748, 0.7056], ["In", 0.4073, 0.3767, 0.9529], ["O", 0.5015, 0.2232, 0.9012], ["O", 0.7864, 0.0856, 0.2303], ["Er", 0.2197, 0.008, 0.6488], ["O", 0.5978, 0.421, 0.7989], ["O", 0.8132, 0.4551, 0.9364], ["O", 0.016, 0.7692, 0.2902], ["In", 0.3601, 0.5972, 0.1528], ["In", 0.8707, 0.0958, 0.9029], ["In", 0.8791, 0.1983, 0.3286], ["Er", 0.3021, 0.2684, 0.5171], ["O", 0.0535, 0.6051, 0.967], ["O", 0.396, 0.6197, 0.7723], ["O", 0.9721, 0.0558, 0.0363], ["In", 0.0824, 0.6567, 0.1502], ["O", 0.2663, 0.2556, 0.9895], ["In", 0.62, 0.2545, 0.4527], ["In", 0.7963, 0.4451, 0.1203], ["O", 0.2412, 0.7303, 0.186], ["O", 0.1573, 0.453, 0.8294], ["In", 0.4865, 0.9323, 0.6562], ["In", 0.4766, 0.7064, 0.3802], ["O", 0.2788, 0.1252, 0.7854], ["O", 0.4411, 0.9652, 0.8481], ["In", 0.3633, 0.098, 0.9499], ["Er", 0.912, 0.9431, 0.1856], ["O", 0.1438, 0.298, 0.646], ["O", 0.8534, 0.5668, 0.4108], ["O", 0.905, 0.595, 0.1501], ["O", 0.6692, 0.3192, 0.0876], ["O", 0.501, 0.6062, 0.5492], ["In", 0.6702, 0.5741, 0.485], ["O", 0.2927, 0.6954, 0.4398], ["In", 0.9957, 0.4502, 0.3391], ["O", 0.2272, 0.0142, 0.0413], ["In", 0.2534, 0.5207, 0.3951], ["O", 0.4973, 0.8642, 0.4784], ["O", 0.4706, 0.7407, 0.1975], ["In", 0.7681, 0.8051, 0.7075], ["O", 0.6609, 0.7175, 0.3772], ["O", 0.8012, 0.2104, 0.7897], ["O", 0.0289, 0.2623, 0.9153], ["In", 0.1779, 0.8, 0.3564], ["O", 0.9413, 0.0613, 0.6161], ["In", 0.7028, 0.5608, 0.8292], ["O", 0.9962, 0.0364, 0.3349], ["O", 0.5913, 0.8219, 0.7512], ["In", 0.464, 0.7623, 0.8769], ["O", 0.0206, 0.823, 0.0576], ["In", 0.6756, 0.2839, 0.9058], ["O", 0.3332, 0.5355, 0.9927], ["O", 0.9225, 0.7638, 0.6074], ["O", 0.2833, 0.9383, 0.313], ["O", 0.2879, 0.7729, 0.9398], ["O", 0.1669, 0.122, 0.5153], ["In", 0.1099, 0.17, 0.0511], ["In", 0.9348, 0.9256, 0.4845], ["In", 0.1339, 0.4782, 0.6491], ["In", 0.8975, 0.7077, 0.9971], ["O", 0.8937, 0.3504, 0.2281], ["Er", 0.6203, 0.1275, 0.1614], ["O", 0.1688, 0.6545, 0.707], ["O", 0.0734, 0.5348, 0.4901], ["In", 0.2282, 0.6122, 0.879], ["O", 0.6988, 0.1048, 0.9845], ["O", 0.3012, 0.4821, 0.574], ["O", 0.2786, 0.3527, 0.3653], ["In", 0.7608, 0.0947, 0.6405], ["In", 0.9116, 0.5845, 0.5804], ["O", 0.6665, 0.5612, 0.1777], ["O", 0.1369, 0.5223, 0.2526], ["In", 0.1942, 0.2786, 0.8212], ["O", 0.5456, 0.25, 0.2865], ["O", 0.425, 0.5446, 0.3083]]}, "run_times": ["r²SCAN and HSE06 on the channel in our DFT code, 2 runs (3 to 12 atoms): 22 to 28 s each on 16 vCPUs (AMD EPYC, Intel Xeon).", "melt, quench and vibrations of the glass with PET-MAD, 6 runs (115 atoms): 1,859 to 2,438 s each on 4 vCPUs (AMD EPYC).", "r²SCAN relaxation of the glass in our DFT code, 6 runs (115 atoms): 182 to 419 s each on 16 vCPUs (AMD EPYC).", "levels of the glass in our DFT code, once with HSE06 and twice with dielectric-dependent PBE0, 6 runs (115 atoms): 327 to 996 s each on 16 vCPUs (AMD EPYC, Intel Xeon).", "melt and quench of the film with PET-MAD, 16 runs (137 atoms): 881 to 2,602 s each on 4 vCPUs (AMD EPYC, Intel Xeon).", "relaxation of the sheet on the film with PET-MAD and D3, 16 runs (173 atoms): 223 to 581 s each on 4 vCPUs (AMD EPYC, Intel Xeon).", "r²SCAN+rVV10 relaxation of the stack in our DFT code, 16 runs (173 atoms): 62 to 186 s each on 16 vCPUs (AMD EPYC, Intel Xeon)."]}